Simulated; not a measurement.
{"formula": "PbMnInBr5", "space_group": "C2/c", "property": "refractive index and optical absorption", "method": {"name": "r²SCAN+U+rVV10 by independent particles, moved to HSE06's gap, without excitons, local fields, phonons or spin–orbit coupling", "program": "dft", "known_error": "We have no test on magnets, and in our tests on 54 other crystals with direct gaps over 1.2 eV, it missed the refractive index measured below the gap by 3% on average."}, "notes": ["In a magnet one shift for all transitions is crude, and those within an ion's own shell, which colour many such crystals, are missing. If p, d or f levels of Pb form a band edge, spin–orbit coupling mixes them, which can brighten a weak or forbidden transition, though not one that parity forbids, and can shrink the spread between polarisations.", "Spin–orbit coupling, which is left out, narrows the band gap by an estimated 0.45 eV, and may move the onsets by as much.", "The onsets share the error of HSE06's gap. In our tests on 44 magnetic insulators of 3d metals, HSE06 missed the measured gap, mostly an edge of absorption, by 0.7 eV on average, and was usually too wide.", "Coordinates of k are in the reciprocal axes of the conventional cell.", "The remaining notes are on the crystal's structure and ground state.", "In our tests on five chlorides and bromides, the gap in r²SCAN with a U was up to 1.5 eV too narrow.", "With spin–orbit coupling a gap in r²SCAN+U+rVV10 is usually too narrow, so it needn't be nearer the real one than the gap without.", "r²SCAN+U+rVV10 can choose the wrong magnetic order, or give one to a crystal that really has none."], "structure": {"cell": {"a": 9.375, "b": 12.77, "c": 10.219, "beta": 112.75}, "sites": [["Pb", "4a", 0, 0, 0], ["Mn", "4e", 0, 0.3199, 0.25], ["In", "4e", 0, 0.6464, 0.25], ["Br", "4e", 0, 0.888, 0.25], ["Br", "8f", 0.1377, 0.2094, 0.1321], ["Br", "8f", 0.1733, 0.4286, 0.4574]], "relaxed_in": "r²SCAN+U+rVV10 (U = 1.7 eV on Mn)", "starting_structure": "a calculated one from the Alexandria database"}, "values": {"refractive_index_at_long_wavelengths": 2.04, "electronic_permittivity": 4.18, "refractive_index_at_589_nm": 2.14, "refractive_index_at_589_nm_by_polarisation": {"at 12° from c": 2.09, "at 11° from a": 2.14, "along b": 2.17}, "birefringence_at_long_wavelengths": 0.067, "birefringence_at_589_nm": 0.08, "abbe_number": 15, "onset_of_direct_absorption_at_1_per_μm_eV": 3.86, "onset_above_band_gap_eV": 0.15, "onset_of_direct_absorption_at_10_per_μm_eV": 4.06, "direct_absorption_at_589_nm_per_μm": 0, "efficiency_of_an_ideal_solar_cell_0.5_μm_thick_by_direct_absorption_percent": 0.2}, "ground_state": {"method": "r²SCAN+U+rVV10", "program": "dft", "energy_above_hull_meV_per_atom": 87, "magnetic_order": "antiferromagnetic"}, "notes_on_the_results": {"notes": ["Every transition is moved up by 0.51 eV, which makes the least direct gap 3.80 eV, as in HSE06. The band gap in HSE06 is 3.71 eV, and without phonons nothing is absorbed between the two.", "The transition across r²SCAN+U+rVV10's least direct gap, at a point near k = (0.39, 0.45, −0.41), is weak: its Kane energy 2|p|²/m is 0.15 eV, as a mean over polarisations. The first transition at that point whose mean Kane energy is 1 eV or more lies 1.15 eV higher.", "Some polarisation reaches 1 per μm at 3.82 eV, and at 3.94 eV all of them do, a spread of 0.12 eV. The first polarisation lies along b and the last at 9° from c, 90° apart.", "Up to 11 eV, the mean ε₂, smoothed by 0.1 eV, has a peak of 7.6 at 5.9 eV."]}, "run_times": {"this_property": ["HSE06 single point with band energies (16 atoms, 12 k-points, bands at 7 k-points, spin-polarised): 54 s on 16 vCPUs (Intel Xeon).", "r²SCAN+U+rVV10 single point with independent-particle optics (16 atoms, 84 k-points, 183 bands, k·p interpolation between the k-points, spin-polarised): 2.4 min on 16 vCPUs (Intel Xeon).", "r²SCAN+U+rVV10 single point with independent-particle optics (16 atoms, 84 k-points, 1 k-point for the optics, 49 empty bands, spin-polarised): 1.9 min on 16 vCPUs (AMD EPYC).", "Together these used 84 vCPU-minutes."]}}